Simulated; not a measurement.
{"series": "Guests put into the same voids of amorphous TaC, in which only the guest changes", "guest": "Ag", "host": "amorphous TaC", "what": "One extra Ag atom, put in turn into each cell's roomiest void and the roomiest that lies 4.5 Å or more from that, and the lowest way that was found out of the place in which it comes to rest. That can be the site of a host atom, which it has pushed away. These are single hops, often uphill or with neighbours moving too, and not a path across the film.", "method": "Plane-wave PAW DFT in our DFT code, in neutral cells at the host's own lattice, with a Gaussian smearing of 0.1 eV and no vibrational terms. r²SCAN relaxed the atoms to about 0.025 eV/Å, and ran climbing-image elastic bands to 0.06, at the one k-point (¼, ¼, ¼) and without the program's default test that a top has only one unstable direction. Its energies are single points with a search for lower electronic states, on a shifted 2×2×2 mesh, with a smooth cutoff centred on 510 eV, and are extrapolated to no smearing. PBEsol and RPBE have the same structures, scaled to the host's volume in that functional, with no relaxation or search of their own, so a very low barrier can come out negative. They start from r²SCAN's state, or for a foreign guest from V to Ni afresh, with a moment on it.", "search": "The learned potential PET-MAD-S 1.6 let the guest fall, up to six times, to any lower state that it found within 2 Å or behind a barrier under 0.3 eV. It then pulled it in up to 16 directions until it rested in a well 2 Å or more away, and relaxed up to six of those paths. r²SCAN ran up to four of the lowest. From r²SCAN's start, another learned potential then made bands to up to 32 points around the guest, and r²SCAN ran up to three of the lowest. Where r²SCAN met a lower start, both searches proposed again from there, for up to six rounds in all. r²SCAN's lowest band from the last start that moves the guest 1.8 Å or more is given, with any that ends in a well preferred.", "definitions": "The solution energy is the cell's with the guest, less the host's and that of an atom of the guest's element. Where the host relaxed to a lower state once the guest was taken out, that state is the reference (host_settled_by_eV). The barrier is the path's top over its start, and the top over the element is the sum of those two. Any settling of the glass along the path counts in its top and end. Where the guest's resting place includes the chief moves of a still lower state, which the same cell reached once a guest was taken out in another run, that one is the reference (host_settled_in_another_run_by_eV). An element's reference is its crystal, relaxed in each functional: face-centred cubic Ag. A rate is (kT/h) exp(−barrier/kT), with that prefactor assumed, for a guest that is already at the start. It ignores the hop back, and so is no rate of diffusion. Neighbours lie within 0.45 Å of the sum of the two covalent radii. Charges and volumes are Bader's, and are null where the program warned of unstable basins at or beside the guest, and for Be, whose charges proved erratic. Moments are Hirshfeld's, and in a host that is otherwise no magnet a small one on the cell alone may be an artefact. atoms_near lists those within 3.6 Å of the guest, by their x, y and z from it in Å. band is at the one k-point, and gives each image's distance of the guest from its start in Å, and its energy in eV. Of the other bands, an unfinished one was usually stopped as too high, so its top is no saddle, and one to no well ends under 0.05 eV below its top. band's_warnings are the program's own codes. estimated_change_at_a_relaxed_volume_eV comes from the pressures and the bulk modulus, and isn't included in any value.", "lab_check": "This missed its check. It rests on three loose measurements of Cu's activation energy, with a mark of 25% on average. The last probably includes the energy of solution, and our mean top over the element is 58% under it. We found no value that we could use for amorphous Ta–N, Ta–Si–N, Ti–Si–N, W–N or a carbide. In 32 scored cases in metallic glasses the same barrier was on average 53% off, and too low in all. So these single hops' barriers and rates shouldn't be taken for those of long-range diffusion. No solution energy was checked.", "known_errors": "Sites differ, so in nitrides and carbides a case's mean solution energy has a standard error of about 0.24 eV (34% of its typical size), and its mean barrier one of 0.23 eV (18%). In other hosts those are 0.16 eV (26%) and 0.18 eV (16%). A missed path leaves a barrier too high, and a missed site leaves a solution energy too high and usually its barrier too low. A settling of the glass that no run exposed counts as binding, and leaves a solution energy too low. The later rounds of the search lowered the first round's top by over 0.1 eV in 161 of 791 voids. In 5% of hops the motion across the top is chiefly the host's, so the barrier of the guest's own step may differ. In 15 cases, a search twice as hard from another seed moved 90 solution energies by a mean of 0.24 eV (31% of their mean size): 22 down and 14 up by over 0.1 eV, and at worst by 2.0. It moved 88 barriers by a mean of 0.29 eV (22% of their mean size): 22 down and 24 up by over 0.1 eV, and at worst by 2.5. It moved those 15 cases' mean barriers by a mean of 0.16 eV (12% of their mean size). Going from the one k-point to the mesh moved 1309 barriers of voids and vacancies by a mean of 0.05 eV (5% of their mean size), and a 3×3×3 mesh then moved 16 voids' barriers by a mean of 0.02 eV (1% of their mean size). VASP's r²SCAN, on the same structures, differed from 23 barriers by a mean of 0.005 eV (0.5% of their mean size). The test of a top's order left 13 voids' barriers unchanged, 12 of them in metallic glasses. Three more, in trial cells of nitrides, gave no comparison, as the repeat found a lower start. No larger cell was tried.", "the_host": {"cells": "3 periodic cells with no surface, chosen from four or five for a low energy and no strong Bragg peak, though so small a cell can be partly ordered or demixed. Learned potentials quenched them from the melt (NEP89, under 1 GPa, at about 800 K/ps; PET-MAD-S 1.6 at about 400 K/ps). The learned PET-MAD-S 1.6 annealed each briefly and kept whichever of 440 or more local disturbances, swaps of unlike atoms among them, lowered it, and r²SCAN relaxed it to about zero stress. Such a glass can still settle further, and a deposited film can be more porous, less pure or crystalline.", "atoms_in_a_cell": {"C": 56, "Ta": 56}, "in_r²SCAN_without_spin": {"density_g_cm3": 13.17, "one_cell's_rough_bulk_modulus_GPa": 240, "states_at_the_Fermi_level_per_eV_and_atom": 0.29, "mean_Bader_charges_e": {"C": -1.66, "Ta": 1.66}}}, "over_the_voids": {"top_over_the_element_eV": {"count": 6, "mean": {"r²SCAN": 2.71, "PBEsol": 2.31, "RPBE": 2.65}, "r²SCAN's_range": [2.16, 3.48], "r²SCAN's_standard_error": 0.23, "methods'_agreement_beyond_0.05_eV": {"on_each_member's_sign": {"agree": 6, "disagree": 0}, "on_each_pair's_order": {"agree": 14, "disagree": 0, "too_close_to_tell": 1}}}}, "voids": [{"cell": 1, "doubts": ["Some of these results are doubtful; see the notes after them."], "host_settled_in_another_run_by_eV": {"r²SCAN": 0.82}, "in_r²SCAN": {"start's_distance_from_the_void_Å": 0.3, "at_the_start": {"neighbours": {"C": {"count": 2, "shortest_Å": 2.25, "mean_Å": 2.33}, "Ta": {"count": 8, "shortest_Å": 2.75, "mean_Å": 2.99}}, "charge_e": -0.33, "volume_Å³": 18.4, "moment_μB": 0.0, "atoms_near": "C -0.60 -0.86 1.99; C 2.25 -0.62 -0.59; Ta -1.31 -2.38 0.40; Ta 1.55 0.54 -2.23; Ta -1.69 1.36 -1.76; Ta 2.52 1.32 0.54; Ta -2.56 0.01 1.46; C 1.60 2.34 -0.99; C 0.93 2.25 1.82; Ta 1.06 0.42 2.86; Ta -0.83 -1.42 -2.69; C -0.22 -3.03 -1.32; C -3.33 1.07 -0.23; Ta 1.97 -2.36 -1.72"}, "host_atoms_displaced_over_1_Å_at_the_start": {"C": 3}, "rise_in_the_cell's_pressure_on_insertion_GPa": -0.4, "estimated_change_at_a_relaxed_volume_eV": {"solution_energy": 0.01, "barrier": -0.01}, "at_the_top": {"neighbours": {"C": {"count": 2, "shortest_Å": 2.33, "mean_Å": 2.41}, "Ta": {"count": 7, "shortest_Å": 2.83, "mean_Å": 3.04}}, "charge_e": -0.24, "volume_Å³": 20.0, "moment_μB": 0.0, "atoms_near": "C -0.78 -1.20 1.84; C 2.26 -0.74 -0.73; Ta -1.24 -2.53 0.21; Ta -2.62 -0.17 1.19; Ta 1.60 0.37 -2.38; Ta -1.72 1.21 -2.01; Ta 2.63 1.19 0.39; C 1.66 2.18 -1.18; C 1.30 2.10 1.83; Ta -0.83 -1.49 -2.95; Ta 0.38 3.43 0.14; C -0.17 -3.10 -1.56; C -1.15 3.09 -1.44"}, "moving_most_across_the_top": "Ta, 5.2 Å from the guest", "at_the_end": {"neighbours": {"C": {"count": 3, "shortest_Å": 2.21, "mean_Å": 2.27}, "Ta": {"count": 9, "shortest_Å": 2.88, "mean_Å": 3.12}}, "charge_e": 0.19, "volume_Å³": 16.4, "moment_μB": 0.0}, "jump_Å": 3.41, "neighbours_left_behind": 8, "other_atoms_that_moved_over_1_Å": ["Ta 3.8", "C 1.1"], "band": [[0.0, 0.0], [0.2, 0.98], [0.2, 1.16], [0.3, 0.58], [0.3, 1.8], [0.2, 1.1], [0.3, 1.57], [0.6, 1.64], [0.9, 1.15], [2.0, 1.47], [3.4, 1.37]], "band's_warnings": ["neb_end_point"], "other_bands'_tops_eV": ["5.45 (unfinished)", "5.88 (unfinished)"], "moved_with_spin": false, "rise_in_the_cell's_pressure_from_start_to_top_GPa": 0.29}, "notes_on_the_results": {"doubts": ["The motion across the top is chiefly that of other atoms, so the barrier of the hopping atom's own step may differ."]}}, {"cell": 1, "doubts": ["Some of these results are doubtful; see the notes after them."], "top_over_the_element_eV": {"r²SCAN": 3.31, "PBEsol": 2.98, "RPBE": 3.21}, "host_settled_by_eV": {"r²SCAN": 4.18}, "in_r²SCAN": {"start's_distance_from_the_void_Å": 2.0, "at_the_start": {"neighbours": {"C": {"count": 3, "shortest_Å": 2.19, "mean_Å": 2.26}, "Ta": {"count": 8, "shortest_Å": 2.83, "mean_Å": 3.1}}, "charge_e": 0.14, "volume_Å³": 17.8, "moment_μB": 0.0}, "host_atoms_displaced_over_1_Å_at_the_start": {"C": 5, "Ta": 3}, "rise_in_the_cell's_pressure_on_insertion_GPa": 1.09, "estimated_change_at_a_relaxed_volume_eV": {"solution_energy": -0.04, "barrier": -0.16}, "at_the_top": {"neighbours": {"C": {"count": 3, "shortest_Å": 2.14, "mean_Å": 2.24}, "Ta": {"count": 8, "shortest_Å": 2.44, "mean_Å": 3.07}}, "charge_e": -0.07, "volume_Å³": 17.0, "moment_μB": 0.0}, "moving_most_across_the_top": "the guest", "at_the_end": {"neighbours": {"C": {"count": 3, "shortest_Å": 2.22, "mean_Å": 2.29}, "Ta": {"count": 7, "shortest_Å": 2.66, "mean_Å": 2.78}}, "charge_e": -0.67, "volume_Å³": 17.2, "moment_μB": 0.0}, "jump_Å": 4.29, "neighbours_left_behind": 10, "other_atoms_that_moved_over_1_Å": ["C 2.2"], "band": [[0.0, 0.0], [0.1, 0.11], [0.1, 0.29], [0.3, 0.38], [0.7, 0.75], [1.4, 1.46], [2.2, 2.39], [3.0, 2.98], [3.6, 2.67], [4.0, 2.56], [4.3, 2.26]], "proposed_paths_that_gave_no_band": 1, "moved_with_spin": false, "rise_in_the_cell's_pressure_from_start_to_top_GPa": 1.85}, "notes_on_the_results": {"doubts": ["The host settled by 4.2 eV around this guest, so its cell is no longer quite the one that other guests met."]}}, {"cell": 2, "top_over_the_element_eV": {"r²SCAN": 2.58, "PBEsol": 2.24, "RPBE": 2.51}, "in_r²SCAN": {"start's_distance_from_the_void_Å": 0.7, "at_the_start": {"neighbours": {"C": {"count": 4, "shortest_Å": 2.15, "mean_Å": 2.29}, "Ta": {"count": 10, "shortest_Å": 2.65, "mean_Å": 2.95}}, "charge_e": 0.04, "volume_Å³": 14.0, "moment_μB": 0.0, "atoms_near": "C 0.82 1.94 0.40; C -0.34 -2.00 -1.02; C -0.67 -0.46 2.18; C -0.67 0.50 -2.28; Ta -1.24 -2.15 0.93; Ta 0.74 2.01 -1.74; Ta 0.54 1.38 2.34; Ta 1.06 -0.92 -2.38; Ta 2.78 0.53 0.24; C -2.79 -0.78 0.18; Ta -2.10 -1.06 -1.78; Ta 1.22 -1.50 2.32; Ta -2.36 0.86 1.69; C 2.45 0.72 -1.86; Ta 1.51 -2.76 -0.35; C -2.64 2.25 -0.06; C 2.38 0.37 2.51; Ta -0.88 3.39 0.33; C 2.91 -1.85 0.98"}, "host_atoms_displaced_over_1_Å_at_the_start": {}, "rise_in_the_cell's_pressure_on_insertion_GPa": 1.26, "estimated_change_at_a_relaxed_volume_eV": {"solution_energy": -0.03, "barrier": -0.1}, "at_the_top": {"neighbours": {"C": {"count": 3, "shortest_Å": 2.36, "mean_Å": 2.44}, "Ta": {"count": 9, "shortest_Å": 2.67, "mean_Å": 2.99}}, "charge_e": -0.09, "volume_Å³": 16.7, "moment_μB": 0.0}, "moving_most_across_the_top": "C, 2.5 Å from the guest", "at_the_end": {"neighbours": {"C": {"count": 4, "shortest_Å": 2.17, "mean_Å": 2.31}, "Ta": {"count": 9, "shortest_Å": 2.69, "mean_Å": 2.91}}, "charge_e": -0.07, "volume_Å³": 14.9, "moment_μB": 0.0}, "jump_Å": 3.57, "neighbours_left_behind": 9, "other_atoms_that_moved_over_1_Å": [], "band": [[0.0, 0.0], [0.2, 0.21], [0.3, 0.34], [0.6, 0.55], [0.6, 0.37], [0.9, -0.55], [2.2, -0.57], [3.0, -0.3], [3.2, 0.14], [3.3, 0.03], [3.6, -0.66]], "other_bands'_tops_eV": ["1.50 (unfinished)", "1.55 (unfinished)", "2.62 (unfinished)", "3.90 (unfinished)"], "moved_with_spin": false, "rise_in_the_cell's_pressure_from_start_to_top_GPa": 1.5}}, {"cell": 2, "top_over_the_element_eV": {"r²SCAN": 2.3, "PBEsol": 1.77, "RPBE": 2.15}, "in_r²SCAN": {"start's_distance_from_the_void_Å": 2.5, "at_the_start": {"neighbours": {"C": {"count": 4, "shortest_Å": 2.18, "mean_Å": 2.34}, "Ta": {"count": 9, "shortest_Å": 2.7, "mean_Å": 2.92}}, "charge_e": -0.11, "volume_Å³": 15.2, "moment_μB": 0.0, "atoms_near": "C -1.09 0.99 -1.61; C -2.03 -1.16 -0.17; C 0.50 2.03 1.11; C 2.28 -0.88 0.30; Ta 2.19 1.58 -0.15; Ta -1.43 -1.68 1.70; Ta -1.30 -1.04 -2.25; Ta 1.43 -0.83 2.27; Ta 1.08 -2.67 -0.34; Ta -1.03 2.70 -0.37; Ta -0.84 1.27 2.55; Ta -3.04 0.64 -0.46; C 0.43 -2.23 -2.33; Ta 0.70 1.19 -2.95; C 0.46 -2.67 1.83; C -2.48 2.04 1.30; C 3.48 -0.53 -0.38"}, "host_atoms_displaced_over_1_Å_at_the_start": {}, "rise_in_the_cell's_pressure_on_insertion_GPa": 1.94, "estimated_change_at_a_relaxed_volume_eV": {"solution_energy": -0.06, "barrier": -0.08}, "at_the_top": {"neighbours": {"C": {"count": 3, "shortest_Å": 2.18, "mean_Å": 2.4}, "Ta": {"count": 8, "shortest_Å": 2.81, "mean_Å": 2.93}}, "charge_e": -0.12, "volume_Å³": 17.3, "moment_μB": 0.0, "atoms_near": "C -0.59 1.25 -1.68; C -2.11 0.08 1.21; C 0.96 2.21 0.96; C 2.70 -0.59 0.07; Ta 1.91 -0.45 2.02; Ta 1.50 -2.34 -0.50; Ta -1.10 -1.40 2.21; Ta -0.83 -0.54 -2.70; Ta -2.63 1.04 -0.58; Ta -0.43 1.61 2.44; C 0.88 -2.28 1.78; Ta -0.50 3.01 -0.53; Ta 2.62 1.76 -0.21; C 0.91 -1.79 -2.48; C -1.94 2.66 1.19"}, "moving_most_across_the_top": "C, 3.8 Å from the guest", "at_the_end": {"neighbours": {"C": {"count": 1, "shortest_Å": 2.29, "mean_Å": 2.29}, "Ta": {"count": 9, "shortest_Å": 2.69, "mean_Å": 3.04}}, "charge_e": -0.16, "volume_Å³": 18.0, "moment_μB": 0.0}, "jump_Å": 2.82, "neighbours_left_behind": 9, "other_atoms_that_moved_over_1_Å": ["C 2.0", "C 1.9", "C 1.2", "Ta 1.0"], "band": [[0.0, 0.0], [0.2, 0.32], [0.4, 0.88], [0.6], [0.9, 0.09], [2.0, 0.19], [2.8, 0.12]], "band's_warnings": ["neb_end_point"], "other_bands'_tops_eV": ["1.55 (unfinished)", "2.87 (unfinished)", "4.51 (unfinished)", "4.80 (unfinished)"], "moved_with_spin": false, "rise_in_the_cell's_pressure_from_start_to_top_GPa": 0.94}}, {"cell": 3, "top_over_the_element_eV": {"PBEsol": 1.97, "RPBE": 2.36}, "in_r²SCAN": {"start's_distance_from_the_void_Å": 0.6, "at_the_start": {"neighbours": {"C": {"count": 4, "shortest_Å": 2.31, "mean_Å": 2.5}, "Ta": {"count": 10, "shortest_Å": 2.98, "mean_Å": 3.21}}, "charge_e": 0.15, "volume_Å³": 17.6, "moment_μB": 0.0, "atoms_near": "C 0.43 0.58 -2.20; C 1.36 -1.23 1.60; C -2.12 -0.97 1.15; C 2.44 0.94 -0.46; Ta -0.55 -1.84 2.28; Ta -1.28 1.76 -2.04; C -2.90 -0.77 0.05; Ta 1.18 -2.79 0.04; C -1.01 1.09 2.76; Ta -0.38 2.70 1.56; C -1.84 2.56 -0.07; Ta -0.56 -1.19 -2.89; Ta 2.31 -0.24 -2.23; Ta 3.23 -0.58 0.71; Ta -2.91 1.08 1.38; Ta 1.33 0.39 3.12; Ta 1.65 2.51 -1.67; C 0.00 -3.05 -1.79"}, "host_atoms_displaced_over_1_Å_at_the_start": {"C": 3}, "rise_in_the_cell's_pressure_on_insertion_GPa": 1.48, "estimated_change_at_a_relaxed_volume_eV": {"solution_energy": -0.05, "barrier": -0.06}, "at_the_top": {"neighbours": {"C": {"count": 3, "shortest_Å": 2.08, "mean_Å": 2.26}, "Ta": {"count": 7, "shortest_Å": 2.59, "mean_Å": 3.01}}, "charge_e": -0.12, "volume_Å³": 16.9, "moment_μB": 0.0}, "moving_most_across_the_top": "C, 2.1 Å from the guest", "at_the_end": {"neighbours": {"C": {"count": 3, "shortest_Å": 2.12, "mean_Å": 2.19}, "Ta": {"count": 8, "shortest_Å": 2.62, "mean_Å": 3.07}}, "charge_e": -0.07, "volume_Å³": 16.8, "moment_μB": 0.0}, "jump_Å": 3.09, "neighbours_left_behind": 10, "other_atoms_that_moved_over_1_Å": ["C 1.6", "C 1.3"], "band": [[0.0, 0.0], [0.4, 0.2], [0.7, 0.41], [1.1, 0.59], [1.6, 0.91], [2.1, 1.2], [2.5, 1.44], [2.8, 1.89], [2.9, 2.01], [3.0, 1.84], [3.1, 1.69]], "moved_with_spin": false, "rise_in_the_cell's_pressure_from_start_to_top_GPa": 0.82}}, {"cell": 3, "top_over_the_element_eV": {"r²SCAN": 3.48, "PBEsol": 3.27, "RPBE": 3.49}, "in_r²SCAN": {"start's_distance_from_the_void_Å": 0.6, "at_the_start": {"neighbours": {"C": {"count": 4, "shortest_Å": 2.27, "mean_Å": 2.32}, "Ta": {"count": 8, "shortest_Å": 2.7, "mean_Å": 2.96}}, "charge_e": -0.16, "volume_Å³": 15.5, "moment_μB": 0.0}, "host_atoms_displaced_over_1_Å_at_the_start": {}, "rise_in_the_cell's_pressure_on_insertion_GPa": 1.53, "estimated_change_at_a_relaxed_volume_eV": {"solution_energy": -0.05, "barrier": -0.16}, "at_the_top": {"neighbours": {"C": {"count": 4, "shortest_Å": 2.08, "mean_Å": 2.3}, "Ta": {"count": 6, "shortest_Å": 2.66, "mean_Å": 2.8}}, "charge_e": 0.02, "volume_Å³": 15.5, "moment_μB": 0.0, "atoms_near": "C -1.76 1.09 -0.09; C 1.91 1.08 -0.10; C 1.99 0.20 1.05; C -1.20 -1.55 1.80; Ta -1.41 0.98 -2.03; Ta 1.03 -1.50 1.98; Ta -0.32 -2.75 -0.27; Ta -2.71 -0.73 0.38; C 0.16 0.10 -2.85; Ta 0.62 2.77 -0.62; Ta 2.58 -1.07 -0.83; C 1.01 -2.21 -1.96; C -2.08 -2.12 -1.24"}, "moving_most_across_the_top": "the guest", "at_the_end": {"neighbours": {"C": {"count": 5, "shortest_Å": 2.11, "mean_Å": 2.35}, "Ta": {"count": 6, "shortest_Å": 2.61, "mean_Å": 2.78}}, "charge_e": 0.06, "volume_Å³": 14.2, "moment_μB": 0.0}, "jump_Å": 2.95, "neighbours_left_behind": 8, "other_atoms_that_moved_over_1_Å": ["C 1.4", "C 1.1"], "band": [[0.0, 0.0], [0.0, 0.17], [0.3, 0.74], [0.5, 0.23], [1.4, 1.26], [2.4], [3.0, 1.73]], "other_bands'_tops_eV": ["3.57", "3.68 (unfinished)", "3.97 (unfinished)"], "moved_with_spin": false, "rise_in_the_cell's_pressure_from_start_to_top_GPa": 1.76}}], "run_times": ["a search for paths on the learned potential PET-MAD-S 1.6 (113 atoms): 5,190 s on 16 vCPUs (AMD EPYC).", "r²SCAN relaxations and elastic bands in our DFT code, for a guest in a void, 10 runs (113 atoms): 36 to 90 s each on one H200.", "searches for saddles and their ends with a learned potential, and not DFT, 6 runs (113 atoms): 10 to 154 s each on one shared H100.", "searches for lower electronic states, and single points in r²SCAN, PBEsol and RPBE, in our DFT code, 10 runs (112 to 113 atoms): 32 to 109 s each on one H200.", "r²SCAN relaxation of an element's crystal in our DFT code (1 atoms): 8 s on 8 vCPUs (AMD EPYC).", "PBEsol relaxation of an element's crystal in our DFT code (1 atoms): 6 s on 8 vCPUs (AMD EPYC).", "RPBE relaxation of an element's crystal in our DFT code (1 atoms): 7 s on 8 vCPUs (AMD EPYC).", "searches for lower electronic states, and single points in r²SCAN, PBEsol and RPBE, in our DFT code (112 atoms): 33 s on one H100."]}